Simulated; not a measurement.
{"formula": "Sr4Hf3SnO12", "space_group": "P-1", "property": "point defect", "of": {"defect": "La on Sr's site", "site": ["Sr", "2i", 0.4955, 0.0256, 0.2514]}, "method": {"name": "HSE06 supercell at one k-point, with the atoms held where r²SCAN left them after a search in PBEsol, and corrected for its size", "program": "VASP 6.6.1, with our DFT code for the band gap and the permittivities, and pydefect 0.10.1 for the correction"}, "notes": ["Charges from +1 to −1 were calculated, in a supercell of 80 atoms whose images lie 11.5 Å apart. There, at one mean-value k-point, away from Γ, VASP relaxed twelve defect structures with PBEsol, and then, with r²SCAN, the best at each charge that the defect held. A relaxation stops, often at its first step in the second functional, once it is predicted to gain under 4 meV more in the first or 8 meV in the second, and that gain is counted. One that runs out of steps may have up to 50 meV left. The size correction (after Kumagai and Oba) uses a static permittivity of 23 to 28 by axis. Of two sites it is on the one that is lowest at a charge of +1, by 0.00 eV in PBEsol. Its other charges were started only there, and on another site its levels may differ.", "Where La has a partly filled d or f shell, its levels are less sure, since its structures and spins come from semilocal functionals, and a hybrid too can misplace such a shell.", "This La has its usual valence at a charge of +1, so at −1 the last electrons may be trapped on the host's atoms beside it. Only the nearest neighbours are listed, so longer bonds may be left out.", "The remaining notes are on the crystal's structure and ground state.", "The gap in r²SCAN is typically 20 to 30% too narrow, by our tests."], "caution": "Some of these results are doubtful; see the notes after them.", "values": {"host_band_gap_eV": 5.93, "stable_charges": null, "transition_levels": [{"charges": "+1/-1", "above_valence_band_eV": null, "below_conduction_band_eV": null}]}, "structure": {"cell": {"a": 5.757, "b": 5.779, "c": 8.146, "alpha": 90.03, "beta": 90.02, "gamma": 90.03}, "sites": [["Sr", "2i", 0.0061, 0.5249, 0.2511], ["Sr", "2i", 0.4955, 0.0256, 0.2514], ["Hf", "1a", 0, 0, 0], ["Hf", "1b", 0, 0, 0.5], ["Hf", "1e", 0.5, 0.5, 0], ["Sn", "1h", 0.5, 0.5, 0.5], ["O", "2i", 0.0668, 0.0145, 0.7498], ["O", "2i", 0.215, 0.285, 0.035], ["O", "2i", 0.2227, 0.2787, 0.4638], ["O", "2i", 0.2792, 0.7775, 0.4647], ["O", "2i", 0.2851, 0.7848, 0.0346], ["O", "2i", 0.4323, 0.5134, 0.749]], "relaxed_in": "r²SCAN", "starting_structure": "a guess, made by putting other elements into another crystal's structure, and relaxing or resizing it with learned potentials"}, "ground_state": {"method": "r²SCAN", "program": "our DFT code", "energy_above_hull_meV_per_atom": 0, "magnetic_order": "none"}, "notes_on_the_results": {"notes": ["VASP then ran HSE06 on three of the defect's structures and on the perfect cell, with the atoms held. Those are the states that were stable in r²SCAN or might become so, with any other spin that lay lowest in PBEsol but that neither of the two could hold, and the hybrid hasn't tested any other charge. The valence-band top is the perfect cell's highest level, moved by r²SCAN's step from its k-point to the true top, and the gap of 5.9 eV is HSE06's by our DFT code. These values leave out spin–orbit coupling, which hardly changes the ground state's gap.", "As the Fermi level rises through the gap, the defect's charge seems to go from +1 to −1. (+1/−1) isn't settled: at a charge of 0, the study in r²SCAN, with self-interaction taken out, traps its electron, and the hybrid binds it less than that study does, and by under 0.6 eV if at all, on a structure from that study. Whatever that state's energy, the charges +1 and −1 cross 5.12 eV above the valence-band top and 0.81 eV below the conduction-band bottom, so the donor level is at least that deep. The charge of −1 may not be stable at all, since the state at a charge of 0 may lie lower.", "Counting from the valence-band top, the study from r²SCAN's energies, in the same gap, has (+1/0) at 5.03 eV; (0/−1) unsettled at 5.32 eV. That study's energy at a charge of 0 isn't plain r²SCAN's, whose self-interaction tends to spread a carrier. The trapped electron's energy is taken from its orbital, as calculated in the same structure without that carrier. Not all of that study's levels are settled.", "At a charge of +1, it has 8 O at 2.45 to 2.85 Å, where Sr had 8 O at 2.53 to 2.88 Å. At a charge of −1, it has 8 O at 2.44 to 2.97 Å, where Sr had 8 O at 2.53 to 2.88 Å.", "With self-interaction taken out, the study in r²SCAN traps an electron 0.90 eV from the conduction-band bottom, at a charge of 0. Methods can differ by half an eV or more on such a carrier, even on one structure.", "These further numbers aren't settled. A state at a charge of 0 isn't counted, since a carrier is bound less than in r²SCAN with its self-interaction taken out. If it is counted, then by HSE06's own states, at +1, 0 and −1, the metastable (+1/0) lies 0.41 eV below the conduction-band bottom.", "HSE06 often makes so wide a gap too narrow, by a few tenths of an eV or, in the widest, by over 2 eV, so levels may lie further from one edge or both than is given, and one just inside the true gap may be missed."], "on_the_method": {"known_error": "Twenty donors' levels were 0.13 eV from measured ones on average, but the eight deeper than 0.1 eV were 0.3 off and the worst 1.2."}}, "run_times": {"this_property": ["Our DFT code, r²SCAN single point (20 atoms, 36 k-points): 15 s on 4 vCPUs (Intel Xeon).", "Our DFT code, HSE06 single point with band energies (20 atoms, 24 k-points, bands at 2 k-points): 1.9 min on 16 vCPUs (AMD EPYC).", "Our DFT code, r²SCAN single point with band energies (20 atoms, 64 k-points, bands at 4 k-points): 11 s on 16 vCPUs (AMD EPYC).", "Our DFT code, r²SCAN DFPT Γ-point phonons, permittivity and Born charges with their ground state (20 atoms, 36 k-points, further k-points of its own for the field's response): 65 s on 16 vCPUs (AMD EPYC).", "pydefect, finite-size charge corrections, 19 runs: 2 to 3 s each on 4 vCPUs (AMD EPYC), summing to 48 s.", "Its runs, timed or not, include those on the perfect crystal, and the semilocal search for the defect's structures."]}}